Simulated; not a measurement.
{"formula": "GaH2P3O10·2H2O", "space_group": "P2/c", "property": "electric field gradients and quadrupole couplings", "method": {"name": "r²SCAN+rVV10", "program": "dft", "known_error": "In our tests on 74 crystals, 83 quadrupole couplings of various elements lay typically 10% from the measured ones, and within 25% four times in five, though small ones can be far off."}, "notes": ["The gradients are for atoms at rest. Vzz is the tensor's principal value of largest size. A coupling is the size of eQVzz/h, for the isotope's tabulated quadrupole moment Q (Stone, IAEA, INDC(NDS)-0833, 2021). A site's number counts its element's sites in the structure's order.", "Our tests had no ²H. Where water or a CH₃, NH₃ or NH₄ group turns, a measured coupling is an average, and can be far smaller.", "The remaining notes are on the crystal's structure and ground state.", "The gap in r²SCAN+rVV10 is typically 20 to 30% too narrow, by our tests."], "caution": "Some of these results are doubtful; see the notes after them.", "structure": {"cell": {"a": 7.824, "b": 4.877, "c": 11.759, "beta": 96.44}, "sites": [["Ga", "2a", 0, 0, 0], ["H", "4g", 0.2996, 0.0918, 0.3728], ["H", "4g", 0.4773, 0.0459, 0.8615], ["H", "4g", 0.5048, 0.3777, 0.3647], ["P", "2e", 0, 0.7567, 0.25], ["P", "4g", 0.2263, 0.4924, 0.0965], ["O", "4g", 0.0773, 0.0833, 0.8517], ["O", "4g", 0.1449, 0.44, 0.7142], ["O", "4g", 0.1456, 0.3216, 0.5035], ["O", "4g", 0.1999, 0.1908, 0.0751], ["O", "4g", 0.4115, 0.1213, 0.3469], ["O", "4g", 0.4199, 0.4449, 0.6242]], "relaxed_in": "r²SCAN+rVV10", "starting_structure": "a calculated one from the Materials Cloud three-dimensional crystals database, as copied in the data set Massive Atomic Diversity"}, "values": {"sites": {"Ga": {"Vzz_1e21_V_per_m2": 1.7, "asymmetry": 0.54, "Vzz_axis": "at 71° to its shortest bond (to O)", "isotope": "69Ga", "quadrupole_coupling_size_MHz": 7.02, "highest_NQR_line_MHz": 3.67}, "H1": {"Vzz_1e21_V_per_m2": 3.96, "asymmetry": 0.13, "isotope": "2H", "quadrupole_coupling_size_MHz": 0.274, "highest_NQR_line_MHz": 0.214}, "H2": {"Vzz_1e21_V_per_m2": 3.99, "asymmetry": 0.12, "isotope": "2H", "quadrupole_coupling_size_MHz": 0.276, "highest_NQR_line_MHz": 0.215}, "H3": {"Vzz_1e21_V_per_m2": 1.6, "asymmetry": 0.24, "isotope": "2H", "quadrupole_coupling_size_MHz": 0.111, "highest_NQR_line_MHz": 0.09}, "P1": {"Vzz_1e21_V_per_m2": -5.82, "asymmetry": 0.44}, "P2": {"Vzz_1e21_V_per_m2": 5.99, "asymmetry": 0.38}, "O1": {"Vzz_1e21_V_per_m2": 9.77, "asymmetry": 0.4, "isotope": "17O", "quadrupole_coupling_size_MHz": 6.05, "highest_NQR_line_MHz": 1.76}, "O2": {"Vzz_1e21_V_per_m2": 13.8, "asymmetry": 0.3, "isotope": "17O", "quadrupole_coupling_size_MHz": 8.52, "highest_NQR_line_MHz": 2.51}, "O3": {"Vzz_1e21_V_per_m2": 10.0, "asymmetry": 0.45, "isotope": "17O", "quadrupole_coupling_size_MHz": 6.22, "highest_NQR_line_MHz": 1.8}, "O4": {"Vzz_1e21_V_per_m2": 9.53, "asymmetry": 0.36, "isotope": "17O", "quadrupole_coupling_size_MHz": 5.9, "highest_NQR_line_MHz": 1.73}, "O5": {"Vzz_1e21_V_per_m2": -15.3, "asymmetry": 0.67, "isotope": "17O", "quadrupole_coupling_size_MHz": 9.47, "highest_NQR_line_MHz": 2.64}, "O6": {"Vzz_1e21_V_per_m2": 10.8, "asymmetry": 0.81, "isotope": "17O", "quadrupole_coupling_size_MHz": 6.67, "highest_NQR_line_MHz": 1.82}}}, "ground_state": {"method": "r²SCAN+rVV10", "program": "dft", "energy_above_hull_meV_per_atom": 9, "magnetic_order": "none"}, "notes_on_the_results": {"notes": ["By Löwdin's projections, Ga's p orbital along the axis of Vzz holds 0.41 electrons, and the two across it 0.42 each on average. These counts move charge from anions to cations, so they compare only between sites with like neighbours, and to about 0.03 electron. In our tests an imbalance of under 0.2 electron followed the gradient poorly.", "Where the asymmetry is near 1, Vzz's sign and axis say little."]}, "run_times": {"this_property": ["r²SCAN+rVV10 single point with electric field gradients (44 atoms, 96 k-points): 16 s on 16 vCPUs (AMD EPYC).", "r²SCAN+rVV10 single point (44 atoms, 96 k-points): 24 s on 16 vCPUs (AMD EPYC).", "Together these used 11 vCPU-minutes."]}}